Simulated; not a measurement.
{"formula": "AuIrTe2", "space_group": "R-3m", "property": "orbital make-up of the electronic states", "method": {"name": "r²SCAN+rVV10, with Löwdin's projections of the states", "program": "our DFT code", "known_error": "In our tests on 61 crystals, our DFT code and VASP agreed within 0.05 eV on a centre and 1 point on a share nine times in ten, but another choice of orbitals often changes a share by 10 to 60% of itself, and typically moves a centre by 0.1 eV, or by 0.3 for an early metal's d and 0.7 for a metal's p."}, "notes": ["Our DFT code projects the states on free atoms' orbitals, made orthogonal by Löwdin's method, and our own script averages over energy, so counts and shares are approximate.", "A shell's centre is the mean energy of the middle 80% of its filled states, over all its element's atoms, and its marks are the means around their 10% and 90% points. Its count includes its share of the bonds, so a formally empty shell has one too.", "Energies are from the valence-band top, and states are counted down to −12 eV, or −17 for Te 5s and Te 5p. A shell may have gaps between its marks, so its centre is a mean and needn't be a level. Weight in a distant band can pull a mark far out, and the centre too.", "The shares of the highest filled and the lowest empty state are means over any states that are degenerate with them. Those within 0.3 eV can differ, since a flatter band nearby can outweigh that state.", "The rest of the states lies in shells that aren't named, such as most elements' outer s, or in no orbital, as between the atoms. Most metals' empty p shells aren't projected on, so their neighbours' counts and shares take in part of that weight.", "The remaining notes are on the crystal's structure and ground state.", "Without spin–orbit coupling, a narrow gap in r²SCAN+rVV10 of a compound of Sb, Te, Hg or Tl can be too wide as well as too narrow.", "With spin–orbit coupling a gap in r²SCAN+rVV10 is usually too narrow, so it needn't be nearer the real one than the gap without."], "values": {"filled_shells": {"Au 5d": {"electrons_per_atom": 9.7, "centre_eV": -3.69, "lower_mark_eV": -5.1, "upper_mark_eV": -2.8}, "Ir 5d": {"electrons_per_atom": 8.0, "centre_eV": -3.04, "lower_mark_eV": -5.4, "upper_mark_eV": -1.4}, "Te 5s": {"electrons_per_atom": 1.8, "centre_eV": -12.26, "lower_mark_eV": -13.3, "upper_mark_eV": -8.4}, "Te 5p": {"electrons_per_atom": 4.1, "centre_eV": -4.0, "lower_mark_eV": -6.6, "upper_mark_eV": -1.0}}, "shares_within_0.3_eV_of_the_valence_band_top_percent": {"Te 5p": 78, "Ir 5d": 13, "Au 5d": 5, "the rest": 3}, "shares_within_0.3_eV_of_the_conduction_band_bottom_percent": {"Ir 5d": 42, "Te 5p": 19, "Te 5s": 15, "Au 5d": 3, "the rest": 20}, "shares_of_the_highest_filled_state_percent": {"Te 5p": 90, "Au 5d": 7, "the rest": 3}, "shares_of_the_lowest_empty_state_percent": {"Ir 5d": 46, "Te 5s": 18, "Te 5p": 12, "Au 5d": 3, "the rest": 20}}, "structure": {"cell": {"a": 3.989, "c": 23.327}, "sites": [["Au", "3a", 0, 0, 0], ["Ir", "3b", 0, 0, 0.5], ["Te", "6c", 0, 0, 0.1105]], "relaxed_in": "r²SCAN+rVV10", "starting_structure": "a calculated one from the Alexandria database"}, "ground_state": {"method": "r²SCAN+rVV10", "program": "our DFT code", "energy_above_hull_meV_per_atom": 124, "magnetic_order": "none"}, "notes_on_the_results": {"notes": ["These states are calculated without spin–orbit coupling, which would split Au 5d, Ir 5d and Te 5p, and could mix or swap the make-up of the band edges.", "The remaining notes are on the crystal's structure and ground state.", "Spin–orbit coupling takes the ground state's density of states at the Fermi level from 0.00 to 0.02 per eV per atom."]}, "run_times": {"this_property": ["Our DFT code, r²SCAN+rVV10 single point with density of states (4 atoms, 9×9×9 k-mesh, 16×16×16 k-mesh for the density of states): 15 s on 16 vCPUs (AMD EPYC)."]}}